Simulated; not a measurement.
{"series": "ScCp2* + H* → Sc(Cp)* + CpH* (CpH is cyclopentadiene, C5H6) (Cp is cyclopentadienyl, C5H5), on the clean faces of conductors", "what_changes": "the face", "about": "These values are gathered from the members' own records, and the series may have further members that aren't given here. A pair of members is compared in the methods that have both. The methods disagree on it if two put it in opposite orders, each by more than any stated margin, and it's otherwise too close to tell if one is within that margin. Signs are counted likewise. A percentage is null where the mean size is within the margin. Agreement between methods doesn't show that they're right.", "quantities": [{"quantity": "the reaction's energy, in eV", "methods_and_checks": ["Plane-wave PAW DFT. rev-vdW-DF2 made the structures and vibrations, from starts that learned potentials proposed, and r²SCAN+rVV10, optB88-vdW and RPBE are single points on those structures. optB88-vdW is close kin to rev-vdW-DF2, so their agreement shows little, and RPBE has no dispersion, so it binds large fragments too weakly. A star marks what is adsorbed. Each fragment is alone in its cell on a clean face, where a film that grows is crowded and rough. Energies are electronic, with no zero-point energy unless they say so. Against 9 binding energies of H, O and small molecules on Ru, Rh and Ir, derived from measurements, the mean absolute error was 0.33 eV (29% of the mean size) in rev-vdW-DF2, 0.49 (43%) in r²SCAN+rVV10, 0.33 (29%) in optB88-vdW and 0.29 (25%) in RPBE. In rev-vdW-DF2, all of them were too strong. RPBE's error is mostly that of NH₃ and two alkanes, which it binds too weakly or not at all. In rev-vdW-DF2, 7 differences between them of over 0.2 eV (0.61 on average) were 25% off, and 100% had the right sign. So rev-vdW-DF2 missed our pass mark (0.2 eV and 25%, with differences under 50% off and 85% right in sign). Trends between faces are barely tested. No measured case had a halogen, a precursor or a large ligand, or was on Mo or a compound. In all 26 whole reactions that were checked against tabulated enthalpies (of metal halides, carbonyls and RuO₄), all four methods put the way from the gaseous precursor to the film too far uphill, by a mean 1.6 to 1.9 eV a molecule (47% to 57% of the mean size). Their spread doesn't show this error, and how it's shared among the steps is unknown."], "members": [{"member": "Al₃Sc(111)", "rev-vdW-DF2": 0.78, "r²SCAN+rVV10": 0.79, "optB88-vdW": 0.84, "RPBE": 0.61}, {"member": "ScSi(010)", "rev-vdW-DF2": 1.84, "r²SCAN+rVV10": 1.87, "optB88-vdW": 1.85, "RPBE": 1.77}], "agreement": {"margin": 0.05, "all methods but RPBE": {"on_each_member's_sign": {"agree": 2, "disagree": 0}, "on_each_pair's_order": {"agree": 1, "disagree": 0}}, "all methods": {"on_each_member's_sign": {"agree": 2, "disagree": 0}, "on_each_pair's_order": {"agree": 1, "disagree": 0}}, "r²SCAN+rVV10 against rev-vdW-DF2": {"on_each_member's_sign": {"agree": 2, "disagree": 0}, "on_each_pair's_order": {"agree": 1, "disagree": 0}, "mean_difference": 0.02, "mean_absolute_difference_as_percent_of_the_mean_size": 1.5, "mean_absolute_difference_in_changes_between_members_as_percent_of_their_mean_size": 1.9}, "optB88-vdW against rev-vdW-DF2": {"on_each_member's_sign": {"agree": 2, "disagree": 0}, "on_each_pair's_order": {"agree": 1, "disagree": 0}, "mean_difference": 0.035, "mean_absolute_difference_as_percent_of_the_mean_size": 2.7, "mean_absolute_difference_in_changes_between_members_as_percent_of_their_mean_size": 4.7}, "RPBE against rev-vdW-DF2": {"on_each_member's_sign": {"agree": 2, "disagree": 0}, "on_each_pair's_order": {"agree": 1, "disagree": 0}, "mean_difference": -0.12, "mean_absolute_difference_as_percent_of_the_mean_size": 9.2, "mean_absolute_difference_in_changes_between_members_as_percent_of_their_mean_size": 9.4}}}, {"quantity": "the barrier, as the rise from the reactants to the highest of them, the top and the products, in eV", "methods_and_checks": ["Plane-wave PAW DFT. rev-vdW-DF2 made the structures and vibrations, from starts that learned potentials proposed, and r²SCAN+rVV10, optB88-vdW and RPBE are single points on those structures. optB88-vdW is close kin to rev-vdW-DF2, so their agreement shows little, and RPBE has no dispersion, so it binds large fragments too weakly. A star marks what is adsorbed. Each fragment is alone in its cell on a clean face, where a film that grows is crowded and rough. Energies are electronic, with no zero-point energy unless they say so. Against 15 barriers of small molecules on Ru, Rh, Ir and NiAl, derived from measurements (three are those of functionals that match molecular beams, one of them RPBE), the mean absolute error was 0.41 eV (46% of the mean size) in rev-vdW-DF2, 0.50 (55%) in r²SCAN+rVV10, 0.35 (39%) in optB88-vdW and 0.16 (18%) in RPBE. On average rev-vdW-DF2 put the 7 from the gas 0.56 eV (77%) too low, the 5 splittings on the surface 0.29 eV (31%) too low and the 3 recombinations 0.28 eV (22%) too high. In rev-vdW-DF2, 29 differences between them of over 0.2 eV (0.87 on average) were 58% off, and 86% had the right sign. So rev-vdW-DF2 missed our pass mark (0.2 eV and 25%, with differences under 50% off and 85% right in sign). RPBE met it. Trends between faces are barely tested. No measured case had a halogen, a precursor or a large ligand, or was on Mo or a silicide. In all 26 whole reactions that were checked against tabulated enthalpies (of metal halides, carbonyls and RuO₄), all four methods put the way from the gaseous precursor to the film too far uphill, by a mean 1.6 to 1.9 eV a molecule (47% to 57% of the mean size). Their spread doesn't show this error, and how it's shared among the steps is unknown."], "members": [{"member": "Al₃Sc(111)", "note": "On the lowest proposed path DFT couldn't converge this step's saddle, so the barrier is only an estimate, which may be too high or too low.", "r²SCAN+rVV10": 1.4, "optB88-vdW": 1.35, "RPBE": 1.24}, {"member": "ScSi(010)", "note": "On the lowest proposed path DFT couldn't converge this step's saddle, so the barrier is only an estimate, which may be too high or too low. ", "r²SCAN+rVV10": 2.57, "optB88-vdW": 2.48, "RPBE": 2.44}]}]}